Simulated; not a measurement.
{"material": "amorphous Si₅₃Al₃₃Mg₁₄ oxide", "family": "silicate glasses and oxynitrides", "design": {"base": "Si", "second": "Al", "second_percent": 33, "third": "Mg", "third_percent": 14, "fourth": null, "fourth_percent": 0, "nitrogen": 0}, "nominal_atomic_percent": {"Al": 12.24, "Mg": 5.19, "O": 62.89, "Si": 19.67}, "method": "One cell of this glass, which learned potentials quenched from the melt and DFT then relaxed. One cell's values scatter about the glass's. Springs kept the hot anions from pairing. So fast a quench leaves more disorder than a real glass has, and the composition may really crystallise or unmix. VASP then calculated the cells in r²SCAN+rVV10 at one k-point, without spin. A cell counts as relaxed if no force is over 0.15 eV/Å. A learned potential proposes how the ions follow a strain or a field, and directions in which it slides are pinned. That can leave one cell's modulus a fifth too high. The moduli are Voigt's averages, an upper bound. Neighbours are counted within 1.32 times the cation's usual distance to its three nearest anions, and their means are over the cations. The mean bond length averages each kind of bond's median. The formation energy is from the elements' crystals and molecules, whose runs had their own cutoff and k-meshes, with no correction. The electrons' responses are plain r²SCAN's. The spectrum is of independent electrons on a finer mesh, with the empty bands raised by HSE06's shift. Tauc's line is fitted where α is 30,000 to 200,000 per cm, and no gap is given where it ends well below the cells' lowest transitions. The index is at 633 nm, from ε∞ in a finite field, with that spectrum's dispersion.", "check_against_measurements": {"summary": "Against measurements on dense films and bulk glasses of oxides and oxynitrides, this method's mean error, and its root-mean-square error in a change, were: density 1% low and 5% (45 cases); Young's modulus 18% low and 21% (29 cases); index 1% high and 3% (34 cases); dielectric constant κ 3% low and 37% (76 cases); Tauc gap 13% low and 23% (31 cases, and 1 with no value). Over amorphous materials of all sorts, they were 1% high and 2% for 50 bond lengths, and 1% high and 13% for 53 coordination numbers. No formation energy or thermal conductivity was compared.", "properties": {"density": {"bar": "met", "least_change_taken_as_resolved": "12%"}, "Young's modulus": {"bar": "missed, with an error in a change of 21% (23% among films), against a bar of 11% and 64% for predicting no change", "least_change_taken_as_resolved": "26%"}, "refractive index": {"bar": "missed, with an error in a change of 4.1% among films, against a bar of 3.5% and 19% for predicting no change", "least_change_taken_as_resolved": "7%"}, "dielectric constant κ": {"bar": "missed, with an error in a change of 37% (45% among films), against a bar of 15% and 90% for predicting no change", "least_change_taken_as_resolved": "57%"}, "Tauc gap": {"bar": "missed, with an error in a change of 23%, against a bar of 9% and 39% for predicting no change", "least_change_taken_as_resolved": "26%"}, "mean bond length": {"bar": "missed, with an error in a change of 2.7% among films, against a bar of 2% and 22% for predicting no change", "least_change_taken_as_resolved": "4%"}, "mean coordination number": {"bar": "missed, with an error in a change of 13% (15% among films), against a bar of 10% and 69% for predicting no change", "least_change_taken_as_resolved": "17%"}}}, "atoms_in_the_cell": {"Al": 12, "Mg": 5, "O": 61, "Si": 19}, "density_g_per_cm3": 2.717, "youngs_modulus_gpa": 103.999, "mean_coordination": 4.222, "mean_bond_length_angstrom": 1.742, "formation_energy_ev_per_atom": -3.011, "static_dielectric_constant": 6.302, "refractive_index": 1.579, "tauc_gap_ev": 6.184, "bulk_modulus_gpa": 76.915, "shear_modulus_gpa": 40.796, "electronic_dielectric_constant": 2.463, "hse06_gap_between_levels_at_gamma_ev": 5.389, "failures": [], "structure_from_the_learned_potential": {"cubic_cell_side_angstrom": 10.629, "positions_angstrom": {"Al": [[1.431, 7.079, 4.008], [4.321, 8.236, 5.796], [5.261, 10.128, 2.579], [1.351, 3.985, 3.558], [3.874, 3.855, 9.664], [5.433, 6.53, 9.45], [7.417, 5.382, 0.892], [7.45, 0.103, 0.462], [8.655, 0.071, 2.805], [6.839, 6.524, 4.257], [6.821, 2.378, 8.748], [9.347, 7.582, 5.272]], "Mg": [[3.064, 3.161, 5.857], [4.299, 0.911, 8.17], [4.628, 7.077, 1.564], [0.804, 6.197, 1.208], [9.594, 5.942, 8.958]], "O": [[0.65, 0.7, 6.091], [1.653, 3.92, 1.48], [4.614, 1.565, 5.072], [3.851, 5.666, 9.074], [1.494, 8.381, 2.876], [10.397, 2.54, 0.111], [3.213, 4.955, 3.159], [4.121, 4.78, 5.587], [7.888, 1.524, 9.926], [8.451, 6.52, 0.046], [10.163, 10.044, 2.409], [9.229, 0.834, 4.363], [0.265, 5.095, 10.266], [7.006, 9.02, 7.638], [0.334, 6.719, 5.469], [4.518, 9.045, 1.41], [4.977, 8.15, 9.725], [6.364, 0.957, 7.781], [4.345, 9.975, 6.574], [8.509, 7.064, 6.681], [6.019, 7.497, 5.755], [7.013, 10.202, 2.335], [4.187, 3.933, 0.759], [9.297, 2.921, 5.806], [8.038, 3.817, 0.429], [4.75, 9.531, 4.195], [5.11, 2.849, 8.929], [8.35, 9.306, 0.121], [2.684, 1.817, 7.314], [2.734, 2.683, 3.852], [0.828, 5.699, 3.13], [5.184, 6.534, 3.475], [5.821, 0.04, 10.475], [10.361, 7.823, 1.072], [1.702, 5.919, 7.609], [10.105, 4.844, 7.307], [10.051, 9.151, 5.24], [3.784, 7.517, 7.258], [8.536, 1.302, 1.524], [3.099, 7.122, 4.74], [6.901, 4.912, 5.004], [1.391, 9.693, 0.484], [6.716, 10.596, 5.472], [8.128, 3.38, 8.125], [8.833, 0.221, 6.925], [5.364, 3.38, 3.338], [9.917, 7.836, 9.094], [5.855, 6.012, 0.418], [2.86, 6.278, 1.042], [7.852, 2.792, 3.633], [10.52, 3.019, 3.424], [8.261, 7.439, 3.965], [0.065, 2.354, 7.961], [7.253, 5.198, 2.612], [4.489, 1.043, 2.489], [6.594, 6.408, 8.215], [2.146, 7.985, 9.218], [2.196, 3.308, 9.637], [3.478, 10.253, 9.664], [1.213, 10.572, 8.564], [1.369, 4.281, 5.461]], "Si": [[9.297, 2.53, 4.268], [7.024, 7.465, 7.103], [9.191, 7.984, 10.488], [4.259, 2.205, 3.545], [5.097, 0.04, 5.331], [0.569, 9.069, 1.757], [0.935, 3.661, 10.568], [0.755, 5.421, 6.417], [6.817, 4.032, 3.671], [4.736, 9.512, 10.467], [7.261, 10.477, 7.015], [9.889, 0.003, 5.701], [1.947, 9.56, 9.603], [3.102, 4.768, 1.537], [4.021, 5.745, 4.359], [8.799, 2.426, 0.37], [1.192, 1.229, 7.545], [9.507, 3.284, 7.337], [2.854, 6.813, 8.303]]}}, "structure_relaxed_by_dft": {"cubic_cell_side_angstrom": 10.611, "positions_angstrom": {"Al": [[1.431, 7.066, 4.0], [4.312, 8.231, 5.781], [5.242, 10.1, 2.575], [1.349, 3.974, 3.555], [3.859, 3.848, 9.632], [5.429, 6.516, 9.446], [7.413, 5.381, 0.901], [7.433, 0.11, 0.463], [8.632, 0.057, 2.806], [6.833, 6.512, 4.25], [6.808, 2.381, 8.728], [9.339, 7.563, 5.261]], "Mg": [[3.062, 3.153, 5.853], [4.303, 0.912, 8.153], [4.612, 7.064, 1.573], [0.783, 6.179, 1.206], [9.551, 5.933, 8.935]], "O": [[0.666, 0.705, 6.069], [1.638, 3.911, 1.475], [4.619, 1.572, 5.061], [3.848, 5.66, 9.065], [1.498, 8.369, 2.873], [10.38, 2.522, 0.111], [3.202, 4.946, 3.153], [4.126, 4.764, 5.582], [7.869, 1.525, 9.909], [8.435, 6.518, 0.05], [10.146, 10.036, 2.403], [9.211, 0.824, 4.362], [0.241, 5.082, 10.245], [7.006, 8.993, 7.63], [0.341, 6.708, 5.464], [4.496, 9.026, 1.401], [4.982, 8.143, 9.69], [6.365, 0.956, 7.769], [4.34, 9.97, 6.575], [8.492, 7.03, 6.658], [6.008, 7.481, 5.744], [6.992, 10.173, 2.336], [4.173, 3.912, 0.749], [9.274, 2.916, 5.796], [8.032, 3.818, 0.439], [4.734, 9.508, 4.198], [5.1, 2.848, 8.902], [8.337, 9.302, 0.118], [2.691, 1.816, 7.306], [2.724, 2.677, 3.845], [0.816, 5.687, 3.128], [5.18, 6.518, 3.47], [5.807, 0.048, 10.456], [10.352, 7.82, 1.055], [1.706, 5.902, 7.604], [10.089, 4.842, 7.292], [10.044, 9.128, 5.235], [3.776, 7.513, 7.242], [8.513, 1.296, 1.531], [3.096, 7.107, 4.733], [6.893, 4.904, 5.007], [1.396, 9.698, 0.488], [6.714, 10.563, 5.463], [8.119, 3.387, 8.124], [8.835, 0.219, 6.923], [5.351, 3.382, 3.32], [9.889, 7.827, 9.053], [5.845, 6.004, 0.435], [2.848, 6.268, 1.037], [7.828, 2.775, 3.632], [10.502, 3.007, 3.419], [8.248, 7.44, 3.95], [0.066, 2.356, 7.946], [7.258, 5.196, 2.621], [4.48, 1.034, 2.482], [6.588, 6.382, 8.211], [2.139, 7.973, 9.213], [2.184, 3.309, 9.61], [3.469, 10.237, 9.635], [1.193, 10.557, 8.548], [1.372, 4.269, 5.455]], "Si": [[9.277, 2.517, 4.262], [7.01, 7.438, 7.091], [9.176, 7.981, 10.457], [4.249, 2.204, 3.532], [5.093, 0.045, 5.327], [0.576, 9.063, 1.755], [0.924, 3.652, 10.546], [0.76, 5.414, 6.41], [6.805, 4.023, 3.67], [4.724, 9.498, 10.441], [7.261, 10.452, 7.008], [9.884, 0.001, 5.693], [1.936, 9.551, 9.584], [3.09, 4.754, 1.528], [4.017, 5.73, 4.353], [8.781, 2.419, 0.375], [1.194, 1.232, 7.53], [9.492, 3.287, 7.324], [2.852, 6.807, 8.292]]}}, "run_times": ["melt and quench on the learned potential PET-MAD-S 1.6 (with VASP's single points, to correct its pressure), 6 runs (97 to 100 atoms): 5,001 to 7,138 s each on 4 vCPUs (AMD EPYC).", "r²SCAN+rVV10 relaxation in VASP, 6 runs (97 to 100 atoms): 195 to 387 s each on 16 vCPUs (AMD EPYC, Intel Xeon).", "r²SCAN response to a field in VASP, 4 runs (97 to 100 atoms): 405 to 1,114 s each on 16 vCPUs (AMD EPYC, Intel Xeon).", "r²SCAN response to a field in VASP (again, by damped steps, as the Born charges had missed their sum rule) (100 atoms): 1,058 s on 16 vCPUs (Intel Xeon).", "r²SCAN+rVV10 force constants in VASP, 4 runs (97 to 100 atoms): 223 to 384 s each on 16 vCPUs (AMD EPYC, Intel Xeon).", "r²SCAN+rVV10 elastic constants in VASP, 6 runs (97 to 100 atoms): 590 to 963 s each on 16 vCPUs (AMD EPYC, Intel Xeon).", "HSE06 levels in VASP, 4 runs (97 to 100 atoms): 101 to 153 s each on 16 vCPUs (AMD EPYC, Intel Xeon).", "r²SCAN optical spectrum in VASP, 4 runs (97 to 100 atoms): 390 to 516 s each on 16 vCPUs (AMD EPYC, Intel Xeon)."]}